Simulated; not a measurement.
{"material": "amorphous Sn₄₆Ga₃₅Zn₁₉ oxide", "nominal_atomic_percent": {"Ga": 13.28, "O": 62.05, "Sn": 17.46, "Zn": 7.21}, "how_its_cells_were_made": "The learned potential PET-MAD-S 1.6 cooled 6 melts of about 102 atoms (starting temperature 3200 to 3800 K) at 71 to 84 K/ps, with its pressure corrected to DFT's, to 45% of their starting temperature, and then to 300 K in a few ps. VASP, in r²SCAN+rVV10 without spin, then relaxed each glass's atoms and volume at 0 K. Springs kept the hot anions from pairing. So fast a quench leaves more disorder than a real glass has, and the composition may really crystallise or unmix.", "cell": "Number 3 of 6. One cell's values scatter about the glass's.", "atoms_in_the_cell": {"Ga": 14, "O": 64, "Sn": 18, "Zn": 7}, "structure": {"method": "A learned potential's quench, last relaxed in r²SCAN+rVV10 by our DFT code.", "cubic_cell_side_angstrom": 10.745, "positions_angstrom": {"Ga": [[6.34, 5.32, 1.66], [6.89, 2.39, 2.0], [7.05, 9.61, 6.55], [9.89, 7.82, 0.41], [5.06, 7.57, 7.54], [7.11, 6.97, 4.7], [0.33, 1.07, 9.2], [9.73, 8.44, 7.92], [9.2, 10.08, 4.58], [8.61, 3.75, 3.94], [1.21, 10.73, 3.56], [3.32, 2.06, 7.19], [4.97, 3.97, 9.64], [4.09, 0.61, 2.22]], "O": [[1.24, 1.62, 4.45], [5.15, 8.53, 4.23], [3.89, 0.54, 8.29], [8.31, 9.59, 7.84], [6.93, 3.31, 6.05], [9.6, 0.2, 9.91], [0.64, 2.5, 10.28], [9.61, 0.7, 5.74], [6.61, 1.71, 9.16], [5.28, 9.24, 6.73], [3.59, 5.23, 9.99], [3.53, 10.44, 0.64], [6.07, 9.97, 9.77], [2.49, 7.7, 1.99], [9.74, 7.62, 6.26], [9.06, 5.2, 7.67], [1.66, 4.35, 1.5], [2.57, 9.46, 6.0], [0.36, 0.9, 2.14], [6.25, 6.55, 3.16], [8.47, 10.23, 2.91], [9.38, 7.35, 9.39], [10.08, 3.71, 2.77], [1.49, 1.04, 7.52], [3.01, 2.2, 2.36], [2.94, 6.96, 4.64], [0.44, 6.35, 4.49], [4.49, 3.34, 7.81], [4.37, 5.46, 2.01], [6.4, 4.73, 8.62], [6.93, 0.65, 6.23], [5.59, 1.14, 1.23], [6.05, 3.82, 0.44], [1.99, 3.38, 6.58], [2.05, 4.29, 3.93], [1.51, 10.37, 9.72], [1.17, 4.87, 9.1], [6.31, 6.55, 6.32], [6.43, 7.46, 8.86], [0.22, 9.38, 4.32], [1.38, 7.54, 10.16], [7.16, 6.43, 0.37], [7.73, 8.82, 4.97], [5.51, 2.95, 3.26], [5.42, 8.58, 1.63], [9.95, 3.65, 5.46], [0.7, 8.92, 7.5], [4.39, 4.46, 5.09], [7.68, 4.22, 2.28], [9.9, 2.25, 7.92], [8.85, 4.4, 10.17], [3.76, 2.56, 10.21], [10.17, 6.44, 1.51], [0.12, 9.24, 1.18], [5.47, 0.27, 3.69], [8.34, 9.0, 0.56], [2.97, 10.28, 3.37], [4.17, 1.33, 5.65], [3.49, 8.21, 8.56], [1.38, 6.34, 6.9], [7.79, 2.07, 3.77], [3.95, 5.99, 7.3], [8.33, 5.55, 4.63], [8.29, 1.72, 0.96]], "Sn": [[2.16, 3.76, 10.44], [2.59, 5.2, 5.69], [0.33, 2.1, 6.17], [9.42, 0.05, 1.2], [4.25, 7.33, 2.94], [9.86, 5.65, 5.9], [1.09, 8.0, 5.58], [2.03, 9.08, 0.51], [2.41, 9.9, 8.01], [5.62, 4.66, 6.74], [6.08, 1.87, 4.88], [4.89, 0.82, 10.06], [2.39, 6.45, 8.8], [3.83, 3.91, 3.12], [7.88, 5.94, 9.18], [6.52, 8.33, 10.74], [1.03, 2.8, 2.73], [4.21, 10.07, 5.08]], "Zn": [[6.62, 9.5, 3.01], [7.78, 0.12, 9.24], [10.23, 3.99, 8.82], [1.05, 6.24, 2.53], [9.36, 4.73, 1.28], [7.66, 2.89, 10.21], [8.23, 1.92, 6.92]]}}, "density": {"method": "The volume that VASP's r²SCAN+rVV10 gave after the learned potential's quench.", "known_error": "It was 4% from the measured density (root mean square) in 45 oxide glasses and dense films.", "g_per_cm3": 6.15}, "thermal_conductivity": {"method": "Calculated by the harmonic theory of Allen and Feldman, in r²SCAN+rVV10 without spin, by our plane-wave PAW DFT code. That relaxed the cell's atoms again at its volume, to 0.003 eV/Å, and found its force constants by perturbation theory, at 500 eV and Γ. They were interpolated to 4×4×4 wavevectors, with the long-ranged forces of the Born charges. A mode's diffusivity sums its couplings to the others by the heat flux, and we gave that sum's delta function a Gaussian's standard deviation of 1 meV, which is four spacings of the lower half of the modes. The modes have Bose–Einstein statistics, and the structure is frozen at every temperature. Anharmonicity, the long free paths of sound waves, any electrons' heat and a film's interfaces are left out.", "known_error": "It usually reads low, and it failed its check on films. For about 55 bulk oxide glasses at room temperature, it gave a median 0.8 of the measured value, and 0.65 to 1.1 for eight in ten. About a quarter of those were measured as diffusivities, which we multiplied by our own heat capacities. For 19 oxide and nitride films the median was 0.8 too, but that range was 0.5 to 1.6, and it predicted the changes between one laboratory's films no better than assuming none. In–Zn and In–Ga–Zn oxides read 0.45 to 0.75, and no oxide of Hf or Zr could be checked. Other temperatures are nearly unchecked, and the cold values can be much lower still, as Si₃N₄'s was at 100 K.", "at_300_k_w_per_m_k": 0.876, "along_x_y_and_z_at_300_k_w_per_m_k": [0.87, 0.886, 0.873], "by_temperature_w_per_m_k": {"100 K": 0.475, "150 K": 0.637, "200 K": 0.747, "250 K": 0.823, "300 K": 0.876, "400 K": 0.942, "500 K": 0.978, "600 K": 0.999}}, "dielectric_response": {"method": "Perturbation theory in r²SCAN+rVV10 by our DFT code, on a shifted 2×2×2 mesh, with the ions' part from the harmonic modes at Γ. One soft mode can dominate that part in a cell.", "known_error": "These weren't themselves checked against measurements. In 356 oxide cells both constants were a median 2% above those of a method in VASP, whose static constant erred by about 25% against measured oxides. That one was 1.6 to 1.8 times too high for five of nine films with much La or Zr, and only 0.4 to 0.6 of the four highest measured constants, those of Nb₂O₅, SrTa₂O₆, LaLuO₃ and a bismuth borate.", "electronic_dielectric_constant": 4.12, "static_dielectric_constant": 13.9, "mean_born_charges_e": {"Ga": 3.09, "O": -2.06, "Sn": 4.06, "Zn": 2.23}}, "run_times": ["r²SCAN+rVV10 relaxation, perturbation theory with a field and Allen–Feldman sums in our DFT code (103 atoms): 604 s on 16 vCPUs (AMD EPYC)."]}